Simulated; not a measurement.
{"formula": "Bi3MoO7", "space_group": "C2", "property": "orbital make-up of the electronic states", "method": {"name": "r²SCAN+U (U = 2.7 eV on Mo), with Löwdin's projections of the states", "program": "our DFT code", "known_error": "In our tests on eleven compounds of Cr to Ni, VASP's U, which acts on other orbitals than our DFT code's, gave the d states 1 to 9 points more of the valence edge, in one made the lowest empty state another band's, and moved the d states' centre up by up to 0.4 eV and the anion's p down by up to 0.6 in the five where those were compared, while another choice of orbitals often changes a share by 10 to 60% of itself."}, "notes": ["Our DFT code projects the states on free atoms' orbitals, made orthogonal by Löwdin's method, and our own script averages over energy, so counts and shares are approximate.", "A shell's centre is the mean energy of the middle 80% of its filled states, over all its element's atoms, and its marks are the means around their 10% and 90% points. Its count includes its share of the bonds, so a formally empty shell has one too.", "What a shell has below the lowest energy that is counted, as in the 2s bands of N, O and F, is left out, so its count can be short.", "Energies are from the valence-band top, and states are counted down to −12 eV, or −17 for Bi 6s. A shell may have gaps between its marks, so its centre is a mean and needn't be a level. Weight in a distant band can pull a mark far out, and the centre too.", "The U lowers the filled states of the shell that it acts on and raises the empty ones, so these figures depend on its size.", "The shares of the highest filled and the lowest empty state are means over any states that are degenerate with them. Those within 0.3 eV can differ, since a flatter band nearby can outweigh that state.", "The rest of the states lies in shells that aren't named, such as most elements' outer s, or in no orbital, as between the atoms. Most metals' empty p shells aren't projected on, so their neighbours' counts and shares take in part of that weight.", "These states are calculated without spin–orbit coupling, which would split Bi 6p.", "The remaining notes are on the crystal's structure and ground state.", "The gap in r²SCAN+U may be too narrow, but a U on Mo or W can also open a gap in a crystal that is really a metal.", "r²SCAN+U can choose the wrong magnetic order, or give one to a crystal that really has none.", "A U can give moments to a compound with one d electron that really has none, as it does the metal SrVO₃, and VO₂, whose ions really pair.", "With a U, an order of the d orbitals can distort a crystal far more than it really does."], "caution": "The crystal's structure or ground state is in some doubt; see the notes after the results.", "structure": {"cell": {"a": 7.772, "b": 11.032, "c": 7.622, "beta": 90.99}, "sites": [["Bi", "4c", 0.0493, 0, 0.2486], ["Bi", "4c", 0.2315, 0.2634, 0.0232], ["Bi", "4c", 0.2387, 0.7425, 0.4916], ["Mo", "4c", 0.0058, 0.492, 0.2511], ["O", "2a", 0, 0.1528, 0], ["O", "2a", 0, 0.4195, 0], ["O", "2a", 0, 0.8916, 0], ["O", "2b", 0, 0.1604, 0.5], ["O", "2b", 0, 0.5274, 0.5], ["O", "2b", 0, 0.8765, 0.5], ["O", "4c", 0.1532, 0.6078, 0.1944], ["O", "4c", 0.1654, 0.354, 0.2905], ["O", "4c", 0.2035, 0.6088, 0.7796], ["O", "4c", 0.2082, 0.377, 0.7212]], "relaxed_in": "r²SCAN+U (U = 2.7 eV on Mo)", "starting_structure": "a calculated one from the Alexandria database"}, "values": {"filled_shells": {"Bi 6s": {"electrons_per_atom": 1.8, "centre_eV": -8.93, "lower_mark_eV": -10.8, "upper_mark_eV": -1.4}, "Bi 6p": {"electrons_per_atom": 1.3, "centre_eV": -4.46, "lower_mark_eV": -6.2, "upper_mark_eV": -2.1}, "Mo 4d": {"electrons_per_atom": 3.5, "centre_eV": -4.66, "lower_mark_eV": -6.6, "upper_mark_eV": -0.7}, "O 2p": {"electrons_per_atom": 4.9, "centre_eV": -3.62, "lower_mark_eV": -6.4, "upper_mark_eV": -1.5}}, "shares_within_0.3_eV_of_the_valence_band_top_percent": {"O 2p": 46, "Mo 4d": 41, "Bi 6p": 6, "Bi 6s": 4, "the rest": 3}, "shares_within_0.3_eV_of_the_conduction_band_bottom_percent": {"Mo 4d": 57, "O 2p": 26, "Bi 6p": 12, "Bi 6s": 1, "the rest": 4}, "shares_of_the_highest_filled_state_percent": {"O 2p": 46, "Mo 4d": 41, "Bi 6p": 6, "Bi 6s": 4, "the rest": 3}, "shares_of_the_lowest_empty_state_percent": {"Mo 4d": 57, "O 2p": 23, "Bi 6p": 16, "Bi 6s": 1, "the rest": 4}}, "ground_state": {"method": "r²SCAN+U", "program": "our DFT code", "energy_above_hull_meV_per_atom": 31, "magnetic_order": "antiferromagnetic"}, "notes_on_the_results": {"notes": ["The remaining notes are on the crystal's structure and ground state.", "The crystal's relaxation began in space group C222_1 with 22 atoms in the primitive cell, and didn't keep that symmetry.", "Started from a learned potential's guess instead, DFT relaxes the crystal into another form, with space group P1 and 14.87 Å³ per atom, which is 3 meV per atom lower.", "The electrons with a U may settle in several states, and this is the lowest that a search found in this cell."]}, "run_times": {"this_property": ["Our DFT code, r²SCAN+U single point with density of states (44 atoms, 48 k-points, 324-point k-mesh for the density of states, spin-polarised): 10 min on 16 vCPUs (AMD EPYC)."]}}